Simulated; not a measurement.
{"formula": "Mg3In3Sn2", "space_group": "Pmmm", "property": "Bader charges", "method": {"name": "r²SCAN, with Bader's analysis of the density", "program": "our DFT code", "known_error": "In our tests on over 100 crystals, our DFT code's and VASP's mean charges of an element differed by 0.01 e in the median, and by about 0.3 e at most, in perchlorates, where our DFT code's match a calculation with all the electrons."}, "notes": ["Sites are numbered by element in the order of the structure's list, and are given only where an element's atoms differ by 0.05 e or more.", "A Bader charge is not an oxidation state: in a salt it's usually smaller, and in an alloy it also counts how the atoms share the space.", "Our own script averages the atoms' charges, and gives any maximum of the density on a bond between two like atoms of a non-metal or metalloid to those atoms.", "Electrons between the atoms, as in an electride, count as an atom's unless the density has a maximum there.", "The values leave out spin–orbit coupling.", "The remaining notes are on the crystal's structure and ground state.", "r²SCAN puts grey tin, the reference for Sn, about 0.1 eV per atom too far below white tin, the metal (against the real difference in Mehl et al., arXiv:2010.07168). So a metal's formation energy can be about 0.1 eV too high for each Sn atom, as our fit to measured intermetallics also finds, with a wide scatter. That changes its energy above the hull only where elemental Sn is a competing phase."], "structure": {"cell": {"a": 4.367, "b": 4.554, "c": 9.631}, "sites": [["Mg", "1a", 0, 0, 0], ["Mg", "2r", 0, 0.5, 0.2494], ["In", "1c", 0, 0, 0.5], ["In", "1f", 0.5, 0.5, 0], ["In", "1h", 0.5, 0.5, 0.5], ["Sn", "2s", 0.5, 0, 0.2366]], "relaxed_in": "r²SCAN", "starting_structure": "a calculated one from the Alexandria database"}, "values": {"mean_charges_e": {"Mg": 1.45, "In": -0.57, "Sn": -1.32}, "charges_of_unlike_sites_e": {"In1": -0.23, "In2": -1.1, "In3": -0.38}, "mean_basin_volumes_Å3": {"Mg": 8.2, "In": 30.4, "Sn": 37.9}}, "ground_state": {"method": "r²SCAN", "program": "our DFT code", "energy_above_hull_meV_per_atom": 81, "magnetic_order": "none"}, "run_times": {"this_property": ["Our DFT code, r²SCAN single point with Bader charges (8 atoms, 486 k-points): 31 s on 4 vCPUs (AMD EPYC)."]}}